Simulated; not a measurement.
{"formula": "Ba4Pd3Au", "space_group": "Pmm2", "property": "orbital make-up of the electronic states", "method": {"name": "r²SCAN, with Löwdin's projections of the states", "program": "our DFT code", "known_error": "In our tests on 61 crystals, our DFT code and VASP agreed within 0.05 eV on a centre and 1 point on a share nine times in ten, but another choice of orbitals often changes a share by 10 to 60% of itself, and typically moves a centre by 0.1 eV, or by 0.3 for an early metal's d and 0.7 for a metal's p."}, "notes": ["Our DFT code projects the states on free atoms' orbitals, made orthogonal by Löwdin's method, and our own script averages over energy, so counts and shares are approximate.", "A shell's centre is the mean energy of the middle 80% of its filled states, over all its element's atoms, and its marks are the means around their 10% and 90% points. Its count includes its share of the bonds, so a formally empty shell has one too.", "Energies are from the Fermi level, and states are counted down to −12 eV, or −17 for Ba 5p. A shell may have gaps between its marks, so its centre is a mean and needn't be a level. Weight in a distant band can pull a mark far out, and the centre too.", "Densities of states are of both spins, and are converged to about 5%, except beside narrow peaks and in dips. Those at the Fermi level are averaged over about 0.1 eV, so beside a steep edge they take in its tail.", "The rest of the states lies in shells that aren't named, such as most elements' outer s, or in no orbital, as between the atoms. Most metals' empty p shells aren't projected on, so their neighbours' counts and shares take in part of that weight.", "The empty d shell of Ba is projected on for the shares, and not for the counts.", "The d shell of Ba is wide enough to take in part of the neighbours' states, so its weight at the Fermi level can be too high.", "These states are calculated without spin–orbit coupling, which would split Au 5d and Ba 5p."], "values": {"filled_shells": {"Ba 5p": {"electrons_per_atom": 6.0, "centre_eV": -14.08, "lower_mark_eV": -14.4, "upper_mark_eV": -13.8}, "Pd 4d": {"electrons_per_atom": 9.7, "centre_eV": -2.55, "lower_mark_eV": -3.2, "upper_mark_eV": -1.9}, "Au 5d": {"electrons_per_atom": 9.8, "centre_eV": -4.82, "lower_mark_eV": -5.0, "upper_mark_eV": -4.2}}, "states_at_the_fermi_level_per_eV_per_atom": 0.42, "mean_states_per_eV_per_atom_in_ranges_from_the_fermi_level": {"−1.5 to 0 eV": 0.4, "−0.3 to 0 eV": 0.34, "0 to 0.3 eV": 0.54, "0 to 1.5 eV": 0.82}, "shares_at_the_fermi_level_percent": {"Ba 5d": 59, "Pd 4d": 6, "Au 5d": 1, "the rest": 34}, "states_at_the_fermi_level_per_eV_per_atom_of_its_element": {"Ba 5d": 0.49, "Pd 4d": 0.069, "Au 5d": 0.027}}, "structure": {"cell": {"a": 4.433, "b": 4.766, "c": 11.913}, "sites": [["Ba", "1a", 0, 0, 0], ["Ba", "1b", 0, 0.5, 0.2825], ["Ba", "1c", 0.5, 0, 0.5047], ["Ba", "1d", 0.5, 0.5, 0.7692], ["Pd", "1a", 0, 0, 0.7109], ["Pd", "1b", 0, 0.5, 0.5658], ["Pd", "1c", 0.5, 0, 0.2086], ["Au", "1d", 0.5, 0.5, 0.0675]], "relaxed_in": "r²SCAN", "starting_structure": "a calculated one from the Alexandria database"}, "ground_state": {"method": "r²SCAN", "program": "our DFT code", "energy_above_hull_meV_per_atom": 3, "magnetic_order": "none"}, "notes_on_the_results": {"notes": ["Within 1.5 eV of the Fermi level the density of states, per eV and atom and averaged over about 0.1 eV, is highest (1.20) at the upper end of that range. Within 1.5 eV of the Fermi level it is lowest (0.092) at −0.45 eV."]}, "run_times": {"this_property": ["Our DFT code, r²SCAN single point with density of states, 2 runs (8 atoms, 192 k-points, 1,260-point k-mesh for the density of states): 47 to 62 s each on 16 vCPUs (AMD EPYC).", "Of these, the runs added for the analysis of the shells (methods run: r²SCAN) used 13 vCPU-minutes.", "Of these, the runs added for the analysis of the Fermi level (methods run: r²SCAN) used 17 vCPU-minutes.", "A calculation may also rest on runs that weren't added for it."]}}